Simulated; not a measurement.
{"formula": "Sr2ScAu3Sn4", "space_group": "P-4m2", "property": "optical response and colour of a metal", "method": {"name": "r²SCAN", "program": "dft", "known_error": "In our tests on 21 metals, its reflectance near 633 nm missed the measured one by 4 percentage points in the median, but by 19 to 28 in copper, TiN and AuAl₂, and in an earlier test by 38 in VN."}, "notes": ["The spectrum is that of independent particles, without local fields or spin–orbit coupling. The free electrons' damping isn't calculated, but taken as 0.1 eV. The transitions between bands are smeared by 0.1 eV, and their lifetimes, which would smooth peaks and dips, are left out.", "A reflectance is a flat surface's at normal incidence, and the colour is that of its mirror reflection in daylight. They and ε are means over polarisations. The film is free-standing and has that mean ε, and the sunlight is AM1.5G. The sphere is far smaller than the wavelength, and a value for a range is a mean over photon energy. The dip is the lowest clear local minimum from 390 to 750 nm, and its place is only rough.", "r²SCAN puts the filled d bands of Au too high, so any transitions from them begin too low, in a true metal by some tenths of an eV.", "The lowest plasmon is taken as the first energy at which ε₁ rises through zero with an ε₂ under 2, or under 5 if that zero is sharp. The strongest peak of energy loss can lie far higher. Over 8 eV ε₁ often grazes zero, so the plasmon can be many eV wide, and another zero could have counted. Its energy hasn't been tested against measurement.", "The remaining notes are on the crystal's structure and ground state.", "r²SCAN puts grey tin, the reference for Sn, about 0.1 eV per atom too far below white tin, the metal (against the real difference in Mehl et al., arXiv:2010.07168). So a metal's formation energy can be about 0.1 eV too high for each Sn atom, as our fit to measured intermetallics also finds, with a wide scatter. That changes its energy above the hull only where elemental Sn is a competing phase."], "structure": {"cell": {"a": 4.554, "c": 12.343}, "sites": [["Sr", "2g", 0, 0.5, 0.2553], ["Sc", "1a", 0, 0, 0], ["Au", "1b", 0.5, 0.5, 0], ["Au", "2g", 0, 0.5, 0.6386], ["Sn", "1c", 0.5, 0.5, 0.5], ["Sn", "1d", 0, 0, 0.5], ["Sn", "2g", 0, 0.5, 0.8581]], "relaxed_in": "r²SCAN", "starting_structure": "a calculated one from the Alexandria database"}, "values": {"unscreened_plasma_energy_of_free_electrons_eV": 3.71, "least_unscreened_plasma_energy_over_polarisations_eV": 1.51, "polarisation_of_plasmon_and_onset": "across c", "lowest_plasmon_eV": 12.06, "interband_onset_eV": null, "reflectance_percent": {"450 nm": 45, "550 nm": 47, "633 nm": 50, "650 nm": 52}, "permittivity_at_633_nm": {"ε1": -0.66, "ε2": 16}, "dip_in_reflectance": {"wavelength_nm": 480, "reflectance_percent": 44}, "interband_ε2": {"0.5 eV": 37, "0.75 eV": 24, "1 eV": 22, "1.25 eV": 20, "1.5 eV": 20, "2 eV": 15, "3 eV": 13, "5 eV": 5.5}, "plasmonic_quality_−ε1/ε2_at_633_nm": 0.04, "colour_CIELAB": {"L*": 75, "a*": 2, "b*": 3, "C*": 4}, "sunlight_absorbed_by_an_opaque_piece_percent": 46, "daylight_through_a_10_nm_film_percent": 31, "width_of_hyperbolic_range_eV": 0.0, "absorption_of_a_small_sphere_in_water_um2_per_um3": {"400 to 700 nm": 18, "700 to 1350 nm": 6.3}, "mean_interband_ε2_from_800_to_2500_nm": 23}, "ground_state": {"method": "r²SCAN", "program": "dft", "energy_above_hull_meV_per_atom": 94, "magnetic_order": "none"}, "notes_on_the_results": {"notes": ["The free electrons' plasma energy is 3.71 eV (4.4 across c and 1.5 along c). The plasmon is given for light polarised across c, where the crystal conducts best. That polarisation's ε₁ first rises through zero at 2.00 eV, but with an ε₂ of 14 that is too damped to count as a plasmon. The lowest zero that is sharp, or has little loss, is the plasmon at 12.06 eV.", "For light polarised across c, the ε₂ of the transitions between bands is already over 1 at 0.3 eV, the lowest energy that is looked at, so no onset is given. A clear window, in which it stays under 1 just above the plasmon, is looked for only where the plasmon lies under 5 eV.", "At 633 nm, depending on the polarisation, it reflects 48% across c and 55% along c, a contrast of 8 points by the unrounded values.", "The absorption of a small sphere of it in water has no strong, clear peak between 0.5 and 5 eV, but rises to 84 μm² per μm³ by 5 eV. The sphere's plasmon needs ε₁ near −3.5 and a small ε₂.", "From 0.3 eV, the lowest energy that is looked at, to 1.85 eV, ε₁ is negative for one polarisation and positive for another, and that is the widest of several such stretches. But to count as hyperbolic it has to be larger in size than ε₂ in both, and no such range is 0.05 eV wide. Within that stretch it comes nearest at 0.35 eV, where ε is −145 + 82i across c and 25 + 57i along c."]}, "run_times": {"this_property": ["r²SCAN single point with independent-particle optics (10 atoms, 256 k-points, 128-point k-mesh for the optics, 159 bands, k·p interpolation between the k-points): 4.3 min on 4 vCPUs (Intel Xeon)."]}}